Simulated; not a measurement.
{"fragment": "CH3N(C)CH2C(CH2)O", "formula": "C5H7NO", "face": "Ni(111)", "about": "Part of a network of reactions for the thermal atomic layer deposition of Ni on itself. The slab was cut from the crystal at rev-vdW-DF2's lattice (a = 3.497 Å), and is 6.1 Å thick, with its lowest 50% of atoms held. It's a magnet in rev-vdW-DF2, with up to 0.7 μB on an atom, and the learned potentials that proposed its structures take no spin. In rev-vdW-DF2's tests of this slab with Cl, CO and an adatom, a finer k-mesh than the energies' moved an energy of adsorption by up to 0.01 eV (0.8%), a wider cell (where the site was the same) by 0.007 eV (0.4%), and more held layers by 0.01 eV (0.6%), where the percentages are of those energies' mean size. r²SCAN+rVV10 makes the clean slab a stronger magnet than rev-vdW-DF2 does (0.81 μB an atom against 0.65), and can stand apart on it: counted from CH₄ and H₂, it puts a C atom 0.48 eV higher, against at most 0.13 on the pure metals without spin.", "method": "Plane-wave PAW DFT. rev-vdW-DF2 made the structures and vibrations, from starts that learned potentials proposed, and r²SCAN+rVV10, optB88-vdW and RPBE are single points on those structures. optB88-vdW is close kin to rev-vdW-DF2, so their agreement shows little, and RPBE has no dispersion, so it binds large fragments too weakly. A star marks what is adsorbed. Each fragment is alone in its cell on a clean face, where a film that grows is crowded and rough. Energies are electronic, with no zero-point energy unless they say so. The slab is Ni64, with its lowest 32 atoms held, in a cell of 0.85 nm² by 22.5 Å, with a dipole correction. Its k-mesh is 2×2 shifted for structures and 3×3 shifted for energies, which are extrapolated from a Gaussian smearing of 0.2 eV. Each energy had a search for lower electronic states. rev-vdW-DF2's also tested for a magnet, and the other methods have spin only where it found one. Free molecules and solids were relaxed in rev-vdW-DF2 too, in cells and meshes of their own, and each method has one cutoff for them and the slab. Atoms count as bonded within 1.22 times the sum of their covalent radii plus 0.1 Å, and hollows of different stacking aren't told apart. Wavenumbers are with the slab held still, so by the reduced mass the stretch of a bond to one of its atoms is too low, by up to about half where that atom is much the lighter.", "search": "The learned potential PET-MAD relaxed 112 starts, which were made by docking it at random sites. It then tried 96 changes to the lowest. Another learned potential relaxed 144 more starts. DFT relaxed 5 of the proposed structures.", "known_errors": ["Against 9 binding energies of H, O and small molecules on Ru, Rh and Ir, derived from measurements, the mean absolute error was 0.33 eV (29% of the mean size) in rev-vdW-DF2, 0.49 (43%) in r²SCAN+rVV10, 0.33 (29%) in optB88-vdW and 0.29 (25%) in RPBE. In rev-vdW-DF2, all of them were too strong. RPBE's error is mostly that of NH₃ and two alkanes, which it binds too weakly or not at all. In rev-vdW-DF2, 7 differences between them of over 0.2 eV (0.61 on average) were 25% off, and 100% had the right sign. So rev-vdW-DF2 missed our pass mark (0.2 eV and 25%, with differences under 50% off and 85% right in sign). Trends between faces are barely tested. No measured case had a halogen, a precursor or a large ligand, or was on Mo or a compound.", "A random 75 early fragments were searched again, about three times as hard and from another seed. In rev-vdW-DF2 that found a state over 0.1 eV lower (3% of a mean formation energy) in 6 of them, by at most 0.8 eV. The larger ones among them had had about 50 to 65 starts on PET-MAD, where later ones have 112."], "first_starts_that_became_something_else_on_PET-MAD": {"CH2C(CH2)O* + CH3NC*": 4, "cyclo[C(CH2)CH2N(CH3)CO]*": 3, "cyclo[C(O)CH2CN(CH3)CH2]*": 3, "cyclo[C(CH2)(O)CH2N(CH3)C]*": 1, "others": 1}, "formation_energy_eV": {"reaction": "5 CH4(g) + NH3(g) + H2O(g) → CH3N(C)CH2C(CH2)O* + 9 H2(g)", "rev-vdW-DF2": 4.92, "r²SCAN+rVV10": 5.47, "optB88-vdW": 4.9, "RPBE": 7.59, "range": "2.69 eV, 47% of their mean size (0.57 eV without RPBE)", "signs": "agree"}, "in_rev-vdW-DF2": {"bonded": "C to 3 Ni; C to 1 Ni; C to 2 Ni; O to 1 Ni", "bonds_to_the_slab_Å": {"C1–Ni(s)": [1.84, 1.85, 1.93], "C10–Ni(s)": [2.06], "C11–Ni(s)": [2.07, 2.2], "O14–Ni(s)": [1.94]}, "own_bonds_Å": {"C1–N2": 1.34, "N2–C3": 1.46, "N2–C7": 1.47, "C7–C10": 1.53, "C10–C11": 1.46, "C10–O14": 1.32}, "bader_charge_e": -0.78, "bader_charges_e": {"C1": 0.1, "N2": -1.08, "C3": 0.33, "C7": 0.33, "C10": 0.61, "C11": -0.26, "O14": -1.06}, "work_function_eV": {"clean": 5.33, "with_it": 3.95}, "d_band_centre_of_the_bonded_atoms_when_clean_eV": -1.46, "moment_of_the_cell_μB": {"clean": 41.45, "with_it": 39.38}, "largest_move_of_a_slab_atom_Å": 0.14, "wavenumbers_cm-1": "68 104 114 150 156 245 254 275 304 348 370 408 463 507 565 650 697 804 867 916 952 989 1060 1085 1144 1170 1215 1239 1315 1343 1357 1391 1426 1429 1463 2647 2923 2931 2967 2980 2991 3041", "poses_and_their_eV_above_it_on_the_structures_mesh": [["C to 3 Ni; C to 1 Ni; C to 2 Ni; O to 1 Ni", 0.0], ["C to 3 Ni; C to 1 Ni; C to 2 Ni; O to 1 Ni", 0.02]], "structure_Å": "C1 0.00 0.00 1.25; N2 -0.19 0.35 2.53; C3 -0.99 -0.47 3.43; H4 -0.52 -0.51 4.42; H5 -1.06 -1.48 3.01; H6 -2.01 -0.04 3.52; C7 0.06 1.75 2.90; H8 1.14 1.98 2.80; H9 -0.24 1.88 3.95; C10 -0.75 2.72 2.03; C11 -0.29 4.07 1.75; H12 0.64 4.39 2.25; H13 -1.11 4.82 1.92; O14 -2.03 2.40 1.90; Ni(s) -0.09 -1.47 0.14; Ni(s) -1.34 0.64 0.01; Ni(s) 1.18 0.69 0.03; Ni(s) -0.06 2.84 0.10; Ni(s) -1.32 5.00 0.04; Ni(s) -2.61 2.80 0.09"}, "run_times": ["a search for a fragment's poses with the learned potential PET-MAD (78 atoms): 786 s on 16 vCPUs (Intel Xeon).", "relaxations with a learned potential, and not DFT (78 atoms): 26 s on one shared H100.", "rev-vdW-DF2 relaxation of a slab, 6 runs (64 to 78 atoms): 78 to 616 s each on 16 vCPUs (AMD EPYC, Intel Xeon).", "rev-vdW-DF2 single point on a slab, with a search for lower electronic states, 3 runs (64 to 78 atoms): 121 to 168 s each on 16 vCPUs (AMD EPYC, Intel Xeon).", "r²SCAN+rVV10 single point on a slab, with a search for lower electronic states, 2 runs (64 to 78 atoms): 452 to 550 s each on 16 vCPUs (AMD EPYC, Intel Xeon).", "optB88-vdW single point on a slab, with a search for lower electronic states, 2 runs (64 to 78 atoms): 158 to 171 s each on 16 vCPUs (AMD EPYC).", "RPBE single point on a slab, with a search for lower electronic states, 2 runs (64 to 78 atoms): 277 to 316 s each on 16 vCPUs (Intel Xeon).", "rev-vdW-DF2 force constants of an adsorbate by finite differences in the DFT code, 3 runs (78 atoms): 724 to 1,776 s each on 16 vCPUs (Intel Xeon)."]}